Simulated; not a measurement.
{"series": "Capture at the (-1/-2) level of In_Ga in β-Ga₂O₃, alone and with a neighbouring defect", "what_changes": "the neighbour", "about": "These values are gathered from the members' own records, and the series may have further members that aren't given here. A pair of members is compared in the methods that have both. The methods disagree on it if two put it in opposite orders, each by more than any stated margin, and it's otherwise too close to tell if one is within that margin. Signs are counted likewise. A percentage is null where the mean size is within the margin. Agreement between methods doesn't show that they're right.", "quantities": [{"quantity": "the level above the valence band, in eV", "methods_and_checks": ["DFT, in supercells of 120 to 224 sites, with the screened hybrid HSE06, r²SCAN with 1/ε∞ of exact exchange (DD-r²SCAN), the middle-range hybrid HISS and plain r²SCAN. Each has its own band edges and its own curves, along the line between the two charges' minima. A small v is a vacancy. HSE06's levels passed their lab check, missing 55 measured ones, mostly in Si, Ge and GaN, by 0.13 eV on average (10% of the gap), while HISS's and r²SCAN's failed it. HSE06's differences within a host missed by 0.14 eV, nearly their own mean size, its only three in oxides were about 0.4 eV too shallow, and no gate oxide or silicon nitride was checked."], "members": [{"member": "In_Ga–v_Ga", "note": "It lies on site 1 of Ga's 2 kinds (4 O at a mean 1.84 Å in the crystal) and site 2 of Ga's 2 kinds (6 O at a mean 2.00 Å in the crystal). Its own record has further notes.", "HSE06": 2.14, "DD-r²SCAN": 2.99, "HISS": 2.83, "r²SCAN": 1.28}, {"member": "In_Ga–O_i", "note": "It lies on site 2 of Ga's 2 kinds (6 O at a mean 2.00 Å in the crystal). -1 is never the stable charge.", "HSE06": 2.97, "DD-r²SCAN": 3.79, "HISS": 3.65, "r²SCAN": 2.17}], "agreement": {"margin": 0.03, "all methods": {"on_each_member's_sign": {"agree": 2, "disagree": 0}, "on_each_pair's_order": {"agree": 1, "disagree": 0}}, "DD-r²SCAN against HSE06": {"on_each_member's_sign": {"agree": 2, "disagree": 0}, "on_each_pair's_order": {"agree": 1, "disagree": 0}, "mean_difference": 0.835, "mean_absolute_difference_as_percent_of_the_mean_size": 32.7, "mean_absolute_difference_in_changes_between_members_as_percent_of_their_mean_size": 3.6}, "HISS against HSE06": {"on_each_member's_sign": {"agree": 2, "disagree": 0}, "on_each_pair's_order": {"agree": 1, "disagree": 0}, "mean_difference": 0.685, "mean_absolute_difference_as_percent_of_the_mean_size": 26.8, "mean_absolute_difference_in_changes_between_members_as_percent_of_their_mean_size": 1.2}, "r²SCAN against HSE06": {"on_each_member's_sign": {"agree": 2, "disagree": 0}, "on_each_pair's_order": {"agree": 1, "disagree": 0}, "mean_difference": -0.83, "mean_absolute_difference_as_percent_of_the_mean_size": 32.5, "mean_absolute_difference_in_changes_between_members_as_percent_of_their_mean_size": 7.2}}}, {"quantity": "the mean of the two charges' relaxation energies, in eV", "methods_and_checks": ["DFT, in supercells of 120 to 224 sites, with the screened hybrid HSE06, r²SCAN with 1/ε∞ of exact exchange (DD-r²SCAN), the middle-range hybrid HISS and plain r²SCAN. Each has its own band edges and its own curves, along the line between the two charges' minima. A small v is a vacancy. These missed their lab check: 20 in HSE06, mostly in GaN, were too large by 0.17 eV on average (53% of their mean), as an offset and not a factor, though changes within a host were good to 28%."], "members": [{"member": "In_Ga–v_Ga", "note": "It lies on site 1 of Ga's 2 kinds (4 O at a mean 1.84 Å in the crystal) and site 2 of Ga's 2 kinds (6 O at a mean 2.00 Å in the crystal). Its own record has further notes.", "HSE06": 1.26, "DD-r²SCAN": 1.38, "HISS": 1.43, "r²SCAN": 0.84}, {"member": "In_Ga–O_i", "note": "It lies on site 2 of Ga's 2 kinds (6 O at a mean 2.00 Å in the crystal). -1 is never the stable charge.", "HSE06": 1.83, "DD-r²SCAN": 1.99, "HISS": 2.06, "r²SCAN": 1.56}], "agreement": {"margin": 0.03, "all methods": {"on_each_member's_sign": {"agree": 2, "disagree": 0}, "on_each_pair's_order": {"agree": 1, "disagree": 0}}, "DD-r²SCAN against HSE06": {"on_each_member's_sign": {"agree": 2, "disagree": 0}, "on_each_pair's_order": {"agree": 1, "disagree": 0}, "mean_difference": 0.14, "mean_absolute_difference_as_percent_of_the_mean_size": 9.1, "mean_absolute_difference_in_changes_between_members_as_percent_of_their_mean_size": 7.0}, "HISS against HSE06": {"on_each_member's_sign": {"agree": 2, "disagree": 0}, "on_each_pair's_order": {"agree": 1, "disagree": 0}, "mean_difference": 0.2, "mean_absolute_difference_as_percent_of_the_mean_size": 12.9, "mean_absolute_difference_in_changes_between_members_as_percent_of_their_mean_size": 10.5}, "r²SCAN against HSE06": {"on_each_member's_sign": {"agree": 2, "disagree": 0}, "on_each_pair's_order": {"agree": 1, "disagree": 0}, "mean_difference": -0.345, "mean_absolute_difference_as_percent_of_the_mean_size": 22.3, "mean_absolute_difference_in_changes_between_members_as_percent_of_their_mean_size": 26.3}}}, {"quantity": "the classical barrier to capturing an electron, in eV, where the level is in the gap and the curves give one under 2.5", "methods_and_checks": ["DFT, in supercells of 120 to 224 sites, with the screened hybrid HSE06, r²SCAN with 1/ε∞ of exact exchange (DD-r²SCAN), the middle-range hybrid HISS and plain r²SCAN. Each has its own band edges and its own curves, along the line between the two charges' minima. A small v is a vacancy. These missed their lab check: half of 16 in HSE06 were 0.12 to 2.3 eV where the measured activation energy is under 0.09, so a high one doesn't show that the real capture is slow."], "members": [{"member": "In_Ga–v_Ga", "note": "It lies on site 1 of Ga's 2 kinds (4 O at a mean 1.84 Å in the crystal) and site 2 of Ga's 2 kinds (6 O at a mean 2.00 Å in the crystal). Its own record has further notes. HSE06's, DD-r²SCAN's and HISS's rest on an extended curve."}, {"member": "In_Ga–O_i", "note": "It lies on site 2 of Ga's 2 kinds (6 O at a mean 2.00 Å in the crystal). -1 is never the stable charge.", "HSE06": 0.07, "DD-r²SCAN": 0.02, "HISS": 0.03}]}, {"quantity": "the classical barrier to capturing a hole, in eV, where the level is in the gap and the curves give one under 2.5", "methods_and_checks": ["DFT, in supercells of 120 to 224 sites, with the screened hybrid HSE06, r²SCAN with 1/ε∞ of exact exchange (DD-r²SCAN), the middle-range hybrid HISS and plain r²SCAN. Each has its own band edges and its own curves, along the line between the two charges' minima. A small v is a vacancy. These missed their lab check: half of 16 in HSE06 were 0.12 to 2.3 eV where the measured activation energy is under 0.09, so a high one doesn't show that the real capture is slow."], "members": [{"member": "In_Ga–v_Ga", "note": "It lies on site 1 of Ga's 2 kinds (4 O at a mean 1.84 Å in the crystal) and site 2 of Ga's 2 kinds (6 O at a mean 2.00 Å in the crystal). Its own record has further notes. HSE06's, DD-r²SCAN's, HISS's and r²SCAN's rest on an extended curve.", "r²SCAN": 0.06}, {"member": "In_Ga–O_i", "note": "It lies on site 2 of Ga's 2 kinds (6 O at a mean 2.00 Å in the crystal). -1 is never the stable charge. HSE06's, DD-r²SCAN's and HISS's rest on an extended curve."}]}]}